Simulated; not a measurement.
{"material": "P4/mmm SrNb₄O₆(001) on P4/mbm Nb₃B₂(100)", "family": "joints between two conductors", "design": {"substrate": "Nb3B2", "film": "SrNb4O6", "fit": 1}, "method": "One abrupt interface between two stoichiometric slabs in vacuum, at 0 K, with the film strained to the substrate. Indices are on the axes of each space group's standard setting. Each crystal was relaxed beforehand in r²SCAN+rVV10 in VASP. The learned potential PET-MAD ranked its faces and endings, and with D3 chose the arrangement, and but for magnetic metals and some other magnets set the film's thinning and inner displacements and each slab's far face, which DFT holds as they are. r²SCAN+rVV10 in our DFT code (PAW, 480 eV, dipole correction) relaxed up to 6 Å on each side of the interface, and the same atoms of each slab alone, for up to three pairs of endings. The values are those of the pair with the highest work of separation less the cost of its two cuts, which is the potential's less what the bare slabs gain in DFT.", "check_against_measurements": {"summary": "The works were compared with published values for 30 pairs. The 6 pairs of solid elements, whose values rest on estimated surface energies, were 0.27 J/m² off (root mean square), but the 24 of a metal on a carbide, nitride or boride, mostly measured as liquid drops and then raised by 28% (the median by which the solid metals' calculated surface energies exceed their liquids' measured surface tensions), were 1.3 J/m² too high on average, and their differences hardly beat predicting none (1.15 against 1.26 J/m²). The work functions of 41 faces, nearly all of elements, were 0.31 eV off, and 0.11 eV too low on average. Works between other compounds, and the distance, are unchecked. About a fifth of the library was added after this comparison: most of its magnets, ordered alloys and semimetals, every crystal of over 24 atoms, and those with Pr, Nd or a noble gas.", "properties": {"work of separation": {"bar": "missed, with an error in a change of 1.18 J/m², against a bar of 0.45 and 1.44 for predicting no change", "least_change_taken_as_resolved": "1.45 J/m²"}, "contact potential": {"bar": "missed, with an error in a change of 0.41 eV, against a bar of 0.30 and 0.82 for predicting no change", "least_change_taken_as_resolved": "0.45 eV"}}}, "warnings": ["Nothing tests how far the two crystals would react in time, or whether this interface could be grown. Other faces, endings or oxygen contents can give very different values."], "caution": "Some of these results are doubtful; see the notes after them.", "substrate": {"formula": "Nb3B2", "space_group": "P4/mbm", "lattice_lengths_A": [6.195, 6.195, 3.289], "face": "(100)", "cells_in_the_ending": 1, "outer_planes_before_relaxing": "Nb, B at 0.7 Å, Nb at 1.1 Å, Nb at 2.0 Å", "on_the_relaxed_bare_face": "each element's outermost atom lies at a depth of 0.0 Å for Nb and 0.8 Å for B", "bare_work_function_eV": 3.47}, "film": {"formula": "SrNb4O6", "space_group": "P4/mmm", "lattice_lengths_A": [4.162, 4.162, 16.19], "face": "(001)", "cells_in_the_ending": 1, "outer_planes_before_relaxing": "NbO₂, Nb₂O at 2.2 Å", "on_the_relaxed_bare_face": "each element's outermost atom lies at a depth of 0.0 Å for O, 0.1 Å for Nb and 10.3 Å for Sr", "note": "The lattice lengths are the unstrained crystal's, and the bare levels the strained film's.", "bare_work_function_eV": 2.86}, "fit": "6 cells of SrNb₄O₆(001) on 5 of Nb₃B₂(100), with [1-20] along [012], in 101.9 Å² and 232 atoms; the film is strained by +2.7% and −4.5% in the plane and +0.7% along its normal", "values": {"work_of_separation_J_per_m2": 2.63, "shortest_distance_across_A": 2.02, "contact_potential_eV": -0.61}, "standard_errors": {"work_of_separation_J_per_m2": 0.22, "contact_potential_eV": 0.24, "shortest_distance_across_A": 0.01}, "definitions": {"work_of_separation_J_per_m2": "The energy to part the interface into two relaxed slabs, with the film still strained.", "shortest_distance_across_A": "The shortest distance between an atom of the substrate and one of the film.", "contact_potential_eV": "The film's work function less the substrate's, on the bare faces that join.", "standard_errors": "Rough allowances for tied endings, a field in a slab, charge in r²SCAN's bands or a semimetal's gap on the k-mesh. They aren't statistical, and leave out the method's own error."}, "search": ["the learned potential PET-MAD, with D3's dispersion, relaxed 48 placings of 6 pairs of endings, and has a work of separation of 2.60 J/m² for this one", "Nb₃B₂ ends, before relaxing and in one cell of its face, in Nb, B at 0.7 Å, Nb at 1.1 Å, Nb at 2.0 Å", "SrNb₄O₆ ends, before relaxing and in one cell of its face, in NbO₂, Nb₂O at 2.2 Å"], "other_endings": ["in the same DFT with Nb₃B₂ ending in Nb, B at 0.5 Å, Nb at 1.1 Å, B at 1.8 Å, which ranks 0.10 J/m² behind: contact potential −1.10 eV and work of separation 2.20 J/m², with a bare work function of 3.96 eV for Nb₃B₂ and O–Nb nearest across (its joined cell's furthest atom, of Nb, moved 0.79 Å; less sure, for an unsettled relaxation)", "in the same DFT with Nb₃B₂ ending in B, Nb at 0.5 Å, Nb at 1.3 Å, B at 1.8 Å, which ranks 0.77 J/m² behind: contact potential −1.67 eV and work of separation 1.88 J/m², with a bare work function of 4.53 eV for Nb₃B₂ and O–Nb nearest across (its joined cell's furthest atom, of Nb, moved 0.69 Å; less sure, for an unsettled relaxation)", "another pair of endings ties with the first, in this ranking or in the potential's alone, so its values could have come first"], "bonding": "shortest distance across 2.02 Å (O–Nb, the film's atom first); contacts within 1.17 times their covalent radii and 0.7 Å of both atoms' shortest: O–Nb 5.9 per nm² at 2.02–2.26 Å, Nb–B 4.9 per nm² at 2.22–2.53 Å, Nb–Nb 7.9 per nm² at 2.68–3.32 Å", "structure": {"cell_A": [[-6.578, 6.195, 0.0], [-9.867, -6.195, 0.0], [0.0, 0.0, 40.96]], "symbols": "B Nb Nb B Nb B Nb Nb B Nb B Nb Nb B Nb B Nb Nb B Nb B Nb Nb B Nb B Nb Nb B Nb B Nb Nb B Nb B Nb Nb B Nb B Nb Nb B Nb B Nb Nb B Nb B Nb Nb B Nb B Nb Nb B Nb B Nb Nb B Nb B Nb Nb B Nb B Nb Nb B Nb B Nb Nb B Nb B Nb Nb B Nb B Nb Nb B Nb B Nb Nb B Nb B Nb Nb B Nb Sr O Nb O O O Sr O O Nb Nb Nb O Nb O O O Nb Nb Nb O O Sr O Nb O O O Sr O O Nb Nb Nb O Nb O O O Nb Nb Nb O O Sr O Nb O O O Sr O O Nb Nb Nb O Nb O O O Nb Nb Nb O O Sr O Nb O O O Sr O O Nb Nb Nb O Nb O O O Nb Nb Nb O O Sr O Nb O O O Sr O O Nb Nb Nb O Nb O O O Nb Nb Nb O O Sr O Nb O O O Sr O O Nb Nb Nb O Nb O O O Nb Nb Nb O O", "substrate_atoms": 100, "positions_from_the_learned_potential_A": [[-6.58, -3.69, 6.6], [-4.94, -2.09, 6.84], [-11.51, 1.06, 7.6], [-6.58, -0.69, 8.13], [-6.58, -3.11, 8.81], [-13.16, 0.64, 9.38], [-4.93, -1.09, 9.88], [-11.51, 1.97, 10.74], [-6.58, -2.44, 11.23], [-13.16, 0.0, 11.85], [-6.58, -3.75, 12.5], [-4.94, -1.99, 12.95], [-11.51, 1.11, 13.84], [-6.58, -0.65, 14.27], [-6.57, -3.12, 14.95], [-13.13, 0.68, 15.65], [-4.96, -1.11, 16.03], [-11.5, 2.0, 16.96], [-6.6, -2.45, 17.26], [-13.05, 0.04, 18.35], [-9.87, 2.5, 6.6], [-8.23, 4.11, 6.84], [-8.22, 1.06, 7.6], [-3.29, -0.69, 8.13], [-9.87, 3.09, 8.81], [-9.87, 0.64, 9.38], [-8.22, 5.1, 9.88], [-8.22, 1.97, 10.74], [-9.87, 3.76, 11.23], [-9.87, 0.0, 11.85], [-9.87, 2.44, 12.5], [-8.22, 4.2, 12.95], [-8.23, 1.1, 13.83], [-3.29, -0.66, 14.28], [-9.87, 3.08, 14.92], [-9.87, 0.67, 15.59], [-8.2, 5.09, 16.02], [-8.24, 2.0, 16.84], [-9.84, 3.79, 17.18], [-9.76, -0.0, 17.99], [-6.58, 2.5, 6.6], [-4.94, 4.11, 6.84], [-4.94, 1.06, 7.6], [-6.58, 5.5, 8.13], [-6.58, 3.09, 8.81], [-6.58, 0.64, 9.38], [-14.8, -1.09, 9.88], [-4.93, 1.97, 10.74], [-6.58, 3.76, 11.23], [-6.58, 0.0, 11.85], [-6.58, 2.44, 12.5], [-4.93, 4.2, 12.95], [-4.93, 1.1, 13.85], [-6.57, 5.55, 14.27], [-6.57, 3.09, 14.94], [-6.6, 0.65, 15.61], [-14.77, -1.05, 15.98], [-4.95, 1.98, 16.9], [-6.48, 3.86, 17.23], [-6.79, -0.21, 18.09], [-3.29, 2.5, 6.6], [-11.51, -2.09, 6.84], [-1.65, 1.06, 7.6], [-13.16, -0.69, 8.13], [-3.29, 3.09, 8.81], [-3.29, 0.64, 9.38], [-11.51, -1.09, 9.88], [-11.51, -4.23, 10.74], [-13.16, -2.44, 11.23], [-3.29, 0.0, 11.85], [-3.29, 2.44, 12.5], [-11.51, -1.99, 12.95], [-1.65, 1.1, 13.84], [-13.14, -0.63, 14.28], [-3.27, 3.08, 14.96], [-3.29, 0.64, 15.64], [-11.51, -1.08, 16.05], [-11.52, -4.24, 16.97], [-13.17, -2.37, 17.21], [-3.39, -0.19, 18.02], [-9.87, -3.69, 6.6], [-8.23, -2.09, 6.84], [-8.22, -5.13, 7.6], [-9.87, -0.69, 8.13], [-9.87, -3.11, 8.81], [-9.87, -5.55, 9.38], [-8.22, -1.09, 9.88], [-8.22, -4.23, 10.74], [-9.87, -2.44, 11.23], [0.0, 0.0, 11.85], [-9.87, -3.75, 12.5], [-8.23, -2.0, 12.95], [-8.22, -5.08, 13.84], [-9.88, -0.65, 14.27], [-9.89, -3.11, 14.96], [-9.87, -5.52, 15.6], [-8.23, -1.11, 15.97], [-8.22, -4.2, 16.87], [-9.92, -2.39, 17.27], [-16.34, -0.05, 17.99], [-7.89, -0.25, 34.08], [-10.48, -2.28, 34.36], [-10.4, -1.97, 32.41], [-9.86, 0.03, 32.39], [-8.47, -2.46, 32.42], [-10.43, -2.1, 30.47], [-7.95, -0.48, 30.25], [-9.88, -0.0, 28.51], [-8.5, -2.58, 28.51], [-10.42, -2.07, 28.34], [-9.87, -0.0, 26.38], [-8.5, -2.58, 26.37], [-7.96, -0.52, 26.29], [-10.43, -2.05, 24.1], [-9.88, 0.0, 24.21], [-8.51, -2.56, 24.21], [-7.99, -0.52, 22.09], [-9.89, 0.07, 22.01], [-8.54, -2.58, 22.0], [-10.6, -2.23, 19.5], [-9.91, -0.01, 19.99], [-8.61, -2.56, 20.01], [-11.72, 0.78, 34.08], [-14.31, -1.25, 34.36], [-14.23, -0.93, 32.41], [-13.7, 1.06, 32.39], [-12.31, -1.43, 32.42], [-14.27, -1.07, 30.47], [-11.79, 0.55, 30.25], [-13.71, 1.03, 28.51], [-12.34, -1.55, 28.51], [-14.26, -1.03, 28.34], [-13.71, 1.03, 26.38], [-12.34, -1.55, 26.37], [-11.79, 0.52, 26.29], [-14.23, -0.99, 24.16], [-13.72, 1.04, 24.22], [-12.34, -1.54, 24.21], [-11.8, 0.53, 22.11], [-13.68, 1.14, 22.02], [-12.37, -1.53, 22.0], [-4.83, 4.14, 18.8], [-13.52, 1.17, 20.02], [-12.44, -1.37, 20.02], [-8.98, -4.38, 34.08], [-1.71, -0.22, 34.36], [-1.62, 0.1, 32.41], [-10.96, -4.1, 32.39], [-6.28, 5.8, 32.42], [-1.66, -0.04, 30.47], [-9.05, -4.61, 30.25], [-10.97, -4.13, 28.51], [-6.31, 5.68, 28.51], [-1.65, -0.0, 28.34], [-10.97, -4.13, 26.38], [-6.31, 5.68, 26.37], [-9.05, -4.65, 26.29], [-1.62, 0.01, 24.13], [-10.96, -4.13, 24.21], [-6.29, 5.69, 24.22], [-9.04, -4.65, 22.03], [-10.97, -4.17, 22.06], [-6.25, 5.65, 22.06], [-1.56, -0.02, 20.13], [-11.01, -4.17, 19.9], [-6.14, 5.56, 20.03], [-12.82, -3.35, 34.08], [-5.54, 0.82, 34.36], [-5.46, 1.13, 32.41], [-4.93, 3.13, 32.39], [-3.54, 0.63, 32.42], [-5.5, 1.0, 30.47], [-3.02, 2.61, 30.25], [-4.94, 3.1, 28.51], [-3.57, 0.52, 28.51], [-5.49, 1.03, 28.34], [-4.94, 3.1, 26.38], [-3.57, 0.52, 26.37], [-3.02, 2.58, 26.29], [-5.51, 0.99, 24.18], [-4.94, 3.09, 24.34], [-3.57, 0.48, 24.26], [-3.01, 2.58, 22.17], [-4.95, 2.96, 22.3], [-3.57, 0.49, 22.13], [-5.45, 1.05, 20.03], [-4.85, 2.92, 20.32], [-3.55, 0.38, 20.04], [-6.79, 3.88, 34.08], [-9.38, 1.85, 34.36], [-9.3, 2.16, 32.41], [-8.77, 4.16, 32.39], [-7.38, 1.67, 32.42], [-9.33, 2.03, 30.47], [-6.86, 3.65, 30.25], [-8.78, 4.13, 28.51], [-7.41, 1.55, 28.51], [-9.33, 2.06, 28.34], [-8.78, 4.13, 26.38], [-7.41, 1.55, 26.37], [-6.86, 3.61, 26.29], [-9.35, 2.05, 24.13], [-8.77, 4.13, 24.26], [-7.42, 1.52, 24.22], [-6.84, 3.6, 22.18], [-8.77, 4.12, 22.12], [-7.45, 1.54, 22.03], [-9.36, 2.28, 19.88], [-8.76, 4.19, 20.06], [-7.42, 1.57, 19.93], [-4.05, -1.29, 34.08], [-6.64, -3.31, 34.36], [-6.56, -3.0, 32.41], [-6.03, -1.0, 32.39], [-11.21, 2.7, 32.42], [-6.59, -3.13, 30.47], [-4.12, -1.52, 30.25], [-6.04, -1.03, 28.51], [-11.24, 2.58, 28.51], [-6.58, -3.1, 28.34], [-6.04, -1.03, 26.38], [-11.24, 2.58, 26.37], [-4.12, -1.55, 26.29], [-6.61, -3.11, 24.11], [-6.06, -1.05, 24.21], [-11.26, 2.6, 24.21], [-4.13, -1.56, 22.14], [-6.05, -0.98, 22.06], [-11.23, 2.59, 22.02], [-6.66, -3.05, 19.45], [-6.19, -1.01, 19.97], [-11.32, 2.77, 19.97]], "relaxed_positions_A": [[-6.58, -3.69, 6.6], [-4.94, -2.09, 6.84], [-11.51, 1.06, 7.6], [-6.58, -0.69, 8.13], [-6.58, -3.11, 8.81], [-13.16, 0.64, 9.38], [-4.93, -1.09, 9.88], [-11.51, 1.97, 10.74], [-6.58, -2.44, 11.23], [-13.16, 0.0, 11.85], [-6.58, -3.75, 12.5], [-4.93, -1.99, 12.96], [-11.51, 1.11, 13.84], [-6.58, -0.66, 14.28], [-6.58, -3.13, 14.96], [-13.14, 0.68, 15.68], [-4.95, -1.11, 16.04], [-11.49, 2.0, 16.96], [-6.62, -2.44, 17.3], [-13.12, 0.06, 18.36], [-9.87, 2.5, 6.6], [-8.23, 4.11, 6.84], [-8.22, 1.06, 7.6], [-3.29, -0.69, 8.13], [-9.87, 3.09, 8.81], [-9.87, 0.64, 9.38], [-8.22, 5.1, 9.88], [-8.22, 1.97, 10.74], [-9.87, 3.76, 11.23], [-9.87, 0.0, 11.85], [-9.87, 2.44, 12.5], [-8.23, 4.2, 12.96], [-8.22, 1.09, 13.82], [-3.29, -0.66, 14.3], [-9.86, 3.06, 14.95], [-9.87, 0.67, 15.61], [-8.2, 5.09, 16.05], [-8.22, 1.97, 16.86], [-9.83, 3.75, 17.28], [-9.81, 0.01, 17.99], [-6.58, 2.5, 6.6], [-4.94, 4.11, 6.84], [-4.94, 1.06, 7.6], [-6.58, 5.5, 8.13], [-6.58, 3.09, 8.81], [-6.58, 0.64, 9.38], [-14.8, -1.09, 9.88], [-4.93, 1.97, 10.74], [-6.58, 3.76, 11.23], [-6.58, 0.0, 11.85], [-6.58, 2.44, 12.5], [-4.93, 4.21, 12.96], [-4.93, 1.1, 13.85], [-6.57, 5.54, 14.29], [-6.56, 3.07, 14.94], [-6.58, 0.63, 15.62], [-14.76, -1.03, 15.98], [-4.93, 2.0, 16.91], [-6.48, 3.86, 17.23], [-6.69, -0.26, 18.05], [-3.29, 2.5, 6.6], [-11.51, -2.09, 6.84], [-1.65, 1.06, 7.6], [-13.16, -0.69, 8.13], [-3.29, 3.09, 8.81], [-3.29, 0.64, 9.38], [-11.51, -1.09, 9.88], [-11.51, -4.23, 10.74], [-13.16, -2.44, 11.23], [-3.29, 0.0, 11.85], [-3.29, 2.44, 12.5], [-11.51, -1.99, 12.97], [-1.65, 1.09, 13.85], [-13.13, -0.65, 14.3], [-3.25, 3.07, 14.96], [-3.29, 0.63, 15.67], [-11.51, -1.07, 16.08], [-11.51, -4.26, 16.99], [-13.16, -2.36, 17.22], [-3.43, -0.24, 18.08], [-9.87, -3.69, 6.6], [-8.23, -2.09, 6.84], [-8.22, -5.13, 7.6], [-9.87, -0.69, 8.13], [-9.87, -3.11, 8.81], [-9.87, -5.55, 9.38], [-8.22, -1.09, 9.88], [-8.22, -4.23, 10.74], [-9.87, -2.44, 11.23], [0.0, 0.0, 11.85], [-9.87, -3.75, 12.5], [-8.23, -2.0, 12.96], [-8.22, -5.08, 13.82], [-9.88, -0.66, 14.29], [-9.88, -3.12, 14.97], [-9.87, -5.53, 15.62], [-8.25, -1.1, 15.99], [-8.23, -4.2, 16.89], [-9.93, -2.37, 17.3], [-16.33, -0.08, 18.02], [-8.05, -0.16, 34.11], [-10.63, -2.19, 34.38], [-10.55, -1.87, 32.44], [-10.02, 0.12, 32.42], [-8.63, -2.37, 32.45], [-10.59, -2.01, 30.5], [-8.11, -0.39, 30.28], [-10.03, 0.09, 28.54], [-8.66, -2.49, 28.54], [-10.58, -1.97, 28.37], [-10.03, 0.09, 26.41], [-8.66, -2.49, 26.4], [-8.11, -0.42, 26.32], [-10.58, -1.95, 24.14], [-10.05, 0.09, 24.24], [-8.67, -2.47, 24.25], [-8.15, -0.44, 22.08], [-10.08, 0.03, 22.0], [-8.7, -2.49, 21.98], [-10.79, -2.14, 19.47], [-10.08, -0.05, 19.99], [-8.74, -2.52, 20.0], [-11.88, 0.87, 34.11], [-14.47, -1.15, 34.38], [-14.39, -0.84, 32.44], [-13.86, 1.15, 32.42], [-12.47, -1.34, 32.45], [-14.42, -0.97, 30.5], [-11.95, 0.64, 30.28], [-13.87, 1.13, 28.54], [-12.5, -1.46, 28.54], [-14.42, -0.94, 28.37], [-13.87, 1.12, 26.41], [-12.5, -1.45, 26.4], [-11.95, 0.61, 26.32], [-14.39, -0.89, 24.2], [-13.85, 1.14, 24.24], [-12.49, -1.45, 24.27], [-11.96, 0.6, 22.08], [-13.82, 1.26, 22.07], [-12.56, -1.44, 22.05], [-4.83, 4.1, 18.8], [-13.62, 1.22, 20.02], [-12.66, -1.37, 20.05], [-9.14, -4.29, 34.11], [-1.86, -0.12, 34.38], [-1.78, 0.19, 32.44], [-11.12, -4.01, 32.42], [-6.44, 5.89, 32.45], [-1.82, 0.06, 30.5], [-9.21, -4.52, 30.28], [-11.13, -4.04, 28.54], [-6.47, 5.77, 28.54], [-1.81, 0.09, 28.37], [-11.13, -4.04, 26.41], [-6.47, 5.77, 26.4], [-9.21, -4.55, 26.32], [-1.79, 0.09, 24.19], [-11.13, -4.03, 24.27], [-6.45, 5.79, 24.28], [-9.19, -4.55, 22.05], [-11.12, -4.04, 22.15], [-6.39, 5.76, 22.11], [-1.66, 0.19, 20.14], [-11.23, -4.02, 20.07], [-6.29, 5.7, 20.1], [-12.98, -3.26, 34.11], [-5.7, 0.91, 34.38], [-5.62, 1.23, 32.44], [-5.09, 3.22, 32.42], [-3.7, 0.73, 32.45], [-5.65, 1.09, 30.5], [-3.18, 2.71, 30.28], [-5.1, 3.19, 28.54], [-3.73, 0.61, 28.54], [-5.65, 1.12, 28.37], [-5.1, 3.19, 26.41], [-3.73, 0.61, 26.4], [-3.18, 2.67, 26.32], [-5.68, 1.07, 24.21], [-5.1, 3.18, 24.37], [-3.73, 0.59, 24.29], [-3.19, 2.67, 22.14], [-5.13, 3.09, 22.35], [-3.74, 0.59, 22.14], [-5.64, 1.17, 20.05], [-5.17, 3.05, 20.39], [-3.72, 0.51, 20.09], [-6.95, 3.97, 34.11], [-9.54, 1.94, 34.38], [-9.46, 2.26, 32.44], [-8.93, 4.25, 32.42], [-7.53, 1.76, 32.45], [-9.49, 2.12, 30.5], [-7.02, 3.74, 30.28], [-8.94, 4.22, 28.54], [-7.56, 1.64, 28.54], [-9.48, 2.16, 28.37], [-8.94, 4.22, 26.41], [-7.56, 1.64, 26.4], [-7.02, 3.71, 26.32], [-9.52, 2.12, 24.17], [-8.94, 4.21, 24.28], [-7.59, 1.63, 24.28], [-7.02, 3.7, 22.19], [-8.9, 4.3, 22.15], [-7.66, 1.62, 22.1], [-9.44, 2.61, 19.5], [-8.88, 4.41, 20.06], [-7.66, 1.75, 20.11], [-4.21, -1.19, 34.11], [-6.8, -3.22, 34.38], [-6.72, -2.9, 32.44], [-6.19, -0.91, 32.42], [-11.37, 2.79, 32.45], [-6.75, -3.04, 30.5], [-4.27, -1.42, 30.28], [-6.2, -0.94, 28.54], [-11.4, 2.67, 28.54], [-6.74, -3.01, 28.37], [-6.2, -0.94, 26.41], [-11.4, 2.68, 26.4], [-4.28, -1.46, 26.32], [-6.76, -3.02, 24.13], [-6.21, -0.96, 24.24], [-11.41, 2.7, 24.24], [-4.28, -1.47, 22.1], [-6.21, -0.91, 22.09], [-11.34, 2.65, 22.02], [-6.77, -3.01, 19.56], [-6.34, -0.92, 20.0], [-11.37, 2.8, 20.0]], "largest_force_eV_per_A": 0.067}, "notes_on_the_results": {"warnings": ["The joined cell has rearranged, moving an atom of Nb in SrNb₄O₆ by 1.8 Å, and another search could end elsewhere."]}, "run_times": ["structure search with the learned potential PET-MAD and D3 (232 atoms): 497 s on 16 vCPUs (AMD EPYC).", "r²SCAN+rVV10 relaxation of a slab in our DFT code, 10 runs (132 to 232 atoms): 990 to 5,397 s each on 16 vCPUs (AMD EPYC, Intel Xeon).", "r²SCAN+rVV10 single point of a slab in our DFT code, 3 runs (232 atoms): 1,400 to 1,601 s each on 60 vCPUs (Intel Xeon).", "r²SCAN+rVV10 relaxation of a slab in our DFT code, 3 runs (100 atoms): 74 to 92 s each on 16 vCPUs (AMD EPYC).", "r²SCAN+rVV10 single point of a slab in our DFT code, 3 runs (100 atoms): 48 to 109 s each on 16 vCPUs (AMD EPYC).", "r²SCAN+rVV10 single point of a slab in our DFT code (132 atoms): 733 s on 16 vCPUs (AMD EPYC)."]}